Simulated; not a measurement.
{"material": "amorphous Al₀.₈Ca₀.₂O₁.₀₂N₀.₂₅ on monolayer MoS₂", "family": "amorphous insulators on monolayer channels", "design": {"channel": "MoS2", "host": "Al", "guest": "Ca", "share": 0.2, "nitrogen": 0.2}, "what": "one cell of amorphous Al₀.₈Ca₀.₂O₁.₀₂N₀.₂₅", "formula": "Al44Ca11N14O56", "method": "Quenched from the melt with the learned potential PET-MAD, which also gave the vibrations, and relaxed with its cell in r²SCAN (our DFT code). The gap with vibrations is from one snapshot, so its difference from the gap at rest is noisy. A gap is at Γ. It passes over one filled level for every 20 anions, and up to as many empty ones that are spread over fewer than ten atoms. Our DFT code is version 0.2.0, and VASP is version 6.6.1, in our patched build r10. PET-MAD gives forces in two ways, as the gradient of its energy and by a quicker direct prediction, which needn't agree with it. This cell was quenched with the gradient, and the glasses in the method's own check against measurements with the direct forces. The optical permittivity is from r²SCAN in VASP.", "check_against_measurements": {"summary": "This method failed its check, against 20 barriers for holes by photoemission on MoS₂ and WS₂ of one or more layers. A change of insulator was 1.31 eV off (root mean square), where 0.5 was allowed and predicting no change gives 1.28. The values were 1.0 eV off, and the worst, one each of TiO₂ and ZnO, 2.5 eV. Three changes of channel on silica were 0.95 eV off, against 0.57. Six conduction edges by internal photoemission were from 0.4 eV too low to 1.4 eV too high. These figures are from before hydrogen was tethered to the anions in the melt. The channel's gap, which the barrier for electrons subtracts, is unchecked, as are the density, the permittivity and the bonds.", "properties": {}}, "caveats": ["By our own rule, a cell is partly crystallised if its cations' strongest Bragg peak is over half a perfect crystal's. Glassy ones have 0.15 to 0.4 of it, and some lie between.", "The hybrid's gaps of these glasses can miss those of real films by about 2 eV either way. Silica's is 9.9 eV against a measured 8.9 (Afanas'ev and Stesmans, 2000)."], "quench_ps": 14.1, "partly_crystallised": false, "density_g_cm3": 2.996, "optical_permittivity_zz": 3.106, "gap_ev": {"r2scan": 3.634, "hse06": 4.499, "dielectric_dependent_pbe0": 5.863, "dielectric_dependent_pbe0_with_vibrations": 5.542}, "cations": {"Al": {"anions_around": 4.136, "median_bond_angstrom": 1.815}, "Ca": {"anions_around": 6.182, "median_bond_angstrom": 2.452}}, "largest_force_left_ev_angstrom": 0.036, "structure_from_learned_potential": {"lattice_angstrom": [[11.547, 0.0, 0.0], [0.0, 11.547, 0.0], [0.0, 0.0, 11.547]], "sites_fractional": [["O", 0.2234, 0.4245, 0.1259], ["O", 0.0486, 0.7782, 0.1591], ["O", 0.0497, 0.3546, 0.9947], ["O", 0.4704, 0.2732, 0.2397], ["Al", 0.5165, 0.0687, 0.907], ["Ca", 0.4061, 0.9493, 0.6598], ["Al", 0.9017, 0.4485, 0.3314], ["Al", 0.6431, 0.4494, 0.0047], ["O", 0.5251, 0.7533, 0.2656], ["O", 0.2561, 0.0775, 0.6231], ["Al", 0.1968, 0.7138, 0.0515], ["Al", 0.666, 0.8991, 0.7664], ["Ca", 0.4273, 0.8005, 0.9877], ["O", 0.1441, 0.0013, 0.8448], ["O", 0.7138, 0.6191, 0.5047], ["O", 0.4855, 0.4199, 0.0089], ["O", 0.1677, 0.2952, 0.5382], ["Al", 0.6457, 0.4837, 0.7634], ["Al", 0.2621, 0.5004, 0.2631], ["Al", 0.0684, 0.1198, 0.7763], ["O", 0.8494, 0.7128, 0.9622], ["Al", 0.9777, 0.6358, 0.9216], ["Al", 0.6982, 0.6903, 0.9202], ["Al", 0.7109, 0.9364, 0.0281], ["N", 0.1506, 0.25, 0.7872], ["Al", 0.9021, 0.1228, 0.2679], ["Al", 0.7245, 0.9096, 0.4987], ["Al", 0.9989, 0.9192, 0.1308], ["O", 0.0834, 0.6016, 0.0239], ["O", 0.7661, 0.8067, 0.3843], ["O", 0.143, 0.994, 0.1245], ["N", 0.954, 0.1773, 0.4026], ["O", 0.3043, 0.7627, 0.1554], ["Al", 0.7012, 0.2043, 0.1028], ["O", 0.007, 0.7623, 0.4012], ["Ca", 0.6599, 0.2041, 0.3954], ["O", 0.4631, 0.127, 0.5134], ["O", 0.7041, 0.4288, 0.6328], ["Al", 0.5032, 0.401, 0.1725], ["Ca", 0.5332, 0.7404, 0.4615], ["O", 0.5535, 0.3392, 0.5011], ["N", 0.6278, 0.9937, 0.4051], ["O", 0.1033, 0.5631, 0.6193], ["Al", 0.0705, 0.422, 0.5677], ["Al", 0.9024, 0.1145, 0.5387], ["Al", 0.159, 0.8443, 0.8012], ["Al", 0.8129, 0.344, 0.5662], ["O", 0.8317, 0.9031, 0.7682], ["Al", 0.4715, 0.006, 0.4134], ["O", 0.2979, 0.4258, 0.3905], ["O", 0.1239, 0.5721, 0.2459], ["O", 0.21, 0.8383, 0.9603], ["O", 0.0288, 0.1005, 0.628], ["O", 0.9435, 0.3707, 0.6324], ["Ca", 0.8999, 0.3452, 0.8305], ["O", 0.3158, 0.6515, 0.3649], ["N", 0.4067, 0.5277, 0.1855], ["Ca", 0.3523, 0.5903, 0.7688], ["Al", 0.9296, 0.8618, 0.6489], ["O", 0.0273, 0.414, 0.4174], ["Al", 0.3849, 0.5351, 0.4506], ["Al", 0.9018, 0.8433, 0.891], ["Al", 0.0812, 0.2663, 0.4014], ["O", 0.4707, 0.2095, 0.9181], ["O", 0.9887, 0.1641, 0.1409], ["O", 0.7777, 0.4013, 0.421], ["O", 0.6515, 0.3573, 0.1316], ["Al", 0.2397, 0.2267, 0.6633], ["O", 0.4975, 0.4513, 0.7767], ["O", 0.8846, 0.6052, 0.3222], ["O", 0.3133, 0.6289, 0.9711], ["N", 0.6422, 0.8438, 0.9199], ["N", 0.6724, 0.6356, 0.7765], ["O", 0.174, 0.2159, 0.2877], ["Al", 0.8893, 0.1061, 0.9694], ["O", 0.2217, 0.1724, 0.029], ["N", 0.8889, 0.953, 0.0109], ["O", 0.3859, 0.2711, 0.6992], ["Al", 0.1395, 0.1486, 0.1575], ["Al", 0.1355, 0.0055, 0.5705], ["O", 0.2906, 0.7952, 0.7351], ["O", 0.6553, 0.598, 0.0374], ["Al", 0.6444, 0.4756, 0.4891], ["O", 0.09, 0.878, 0.646], ["O", 0.5307, 0.5404, 0.4109], ["N", 0.888, 0.7106, 0.6099], ["O", 0.6252, 0.0744, 0.0252], ["Ca", 0.4169, 0.1405, 0.1175], ["Al", 0.9815, 0.9144, 0.4035], ["Al", 0.0209, 0.6785, 0.2743], ["O", 0.7766, 0.1971, 0.5692], ["Al", 0.226, 0.9967, 0.9787], ["Al", 0.9333, 0.304, 0.0865], ["Al", 0.7261, 0.6946, 0.6441], ["Al", 0.9897, 0.6291, 0.7022], ["O", 0.561, 0.0166, 0.7732], ["O", 0.3867, 0.9962, 0.9715], ["N", 0.0241, 0.7561, 0.8222], ["Al", 0.1806, 0.298, 0.9307], ["Al", 0.4929, 0.2463, 0.5979], ["O", 0.9519, 0.5339, 0.8158], ["N", 0.7489, 0.122, 0.2305], ["Al", 0.4032, 0.6758, 0.2381], ["N", 0.8181, 0.2372, 0.0077], ["N", 0.9415, 0.4195, 0.1849], ["Ca", 0.6965, 0.6907, 0.2159], ["Ca", 0.3466, 0.2375, 0.3785], ["O", 0.3703, 0.6023, 0.5827], ["Al", 0.0764, 0.4746, 0.1169], ["Al", 0.8514, 0.6941, 0.4506], ["O", 0.9348, 0.1386, 0.8349], ["O", 0.7051, 0.8759, 0.1626], ["Ca", 0.2227, 0.7238, 0.5468], ["Al", 0.4314, 0.3391, 0.8545], ["O", 0.1258, 0.9635, 0.4262], ["O", 0.3912, 0.8881, 0.4729], ["Al", 0.3415, 0.4905, 0.0347], ["Al", 0.709, 0.9718, 0.275], ["Ca", 0.2669, 0.8999, 0.2998], ["O", 0.2966, 0.3982, 0.9087], ["N", 0.88, 0.9555, 0.5234], ["O", 0.9365, 0.9671, 0.2645], ["O", 0.3896, 0.0484, 0.2901], ["O", 0.7111, 0.4108, 0.8786], ["N", 0.6498, 0.8369, 0.6196]]}, "structure_after_r2scan": {"lattice_angstrom": [[11.17, 0.208, -0.003], [0.208, 11.61, -0.24], [-0.003, -0.24, 11.632]], "sites_fractional": [["O", 0.1777, 0.3742, 0.171], ["O", 0.9715, 0.7693, 0.169], ["O", 0.0445, 0.3575, 0.9956], ["O", 0.4844, 0.2787, 0.2671], ["Al", 0.4999, 0.0644, 0.923], ["Ca", 0.4147, 0.9495, 0.6594], ["Al", 0.8991, 0.4467, 0.3202], ["Al", 0.6541, 0.4543, 0.9973], ["O", 0.523, 0.7315, 0.231], ["O", 0.258, 0.0765, 0.6233], ["Al", 0.2246, 0.7057, 0.0278], ["Al", 0.6604, 0.8999, 0.772], ["Ca", 0.4738, 0.8075, 0.0547], ["O", 0.1439, 0.9976, 0.8514], ["O", 0.6916, 0.6207, 0.5018], ["O", 0.5084, 0.4458, 0.9331], ["O", 0.1735, 0.2932, 0.5388], ["Al", 0.669, 0.4577, 0.7554], ["Al", 0.248, 0.4785, 0.2627], ["Al", 0.0651, 0.1099, 0.78], ["O", 0.8524, 0.7023, 0.9445], ["Al", 0.9948, 0.6322, 0.9122], ["Al", 0.6963, 0.6796, 0.9109], ["Al", 0.7076, 0.9349, 0.0284], ["N", 0.1399, 0.2427, 0.7963], ["Al", 0.8946, 0.1381, 0.2764], ["Al", 0.715, 0.907, 0.5028], ["Al", 0.978, 0.9141, 0.1353], ["O", 0.1042, 0.5999, 0.0185], ["O", 0.7524, 0.7964, 0.3914], ["O", 0.1237, 0.9698, 0.1227], ["N", 0.9362, 0.1822, 0.4208], ["O", 0.2909, 0.7544, 0.1589], ["Al", 0.6874, 0.2096, 0.1058], ["O", 0.0035, 0.7628, 0.4069], ["Ca", 0.6436, 0.2104, 0.402], ["O", 0.4803, 0.1544, 0.5246], ["O", 0.7258, 0.4345, 0.6146], ["Al", 0.5159, 0.4165, 0.2272], ["Ca", 0.529, 0.7446, 0.4355], ["O", 0.5177, 0.3838, 0.5125], ["N", 0.634, 0.0011, 0.4072], ["O", 0.1112, 0.571, 0.5969], ["Al", 0.0827, 0.4302, 0.5476], ["Al", 0.8902, 0.1087, 0.5507], ["Al", 0.1654, 0.8439, 0.7974], ["Al", 0.8311, 0.3342, 0.546], ["O", 0.8275, 0.9011, 0.7701], ["Al", 0.4743, 0.0209, 0.4232], ["O", 0.2958, 0.4327, 0.3957], ["O", 0.1217, 0.5748, 0.2408], ["O", 0.2144, 0.8304, 0.9509], ["O", 0.028, 0.1008, 0.6292], ["O", 0.9596, 0.3756, 0.6161], ["Ca", 0.9333, 0.3442, 0.8121], ["O", 0.3437, 0.6465, 0.3732], ["N", 0.385, 0.5062, 0.1685], ["Ca", 0.4283, 0.6491, 0.7625], ["Al", 0.9258, 0.857, 0.6492], ["O", 0.032, 0.4027, 0.4001], ["Al", 0.4129, 0.5159, 0.4509], ["Al", 0.8993, 0.8369, 0.8884], ["Al", 0.0769, 0.2499, 0.4156], ["O", 0.4525, 0.2064, 0.9347], ["O", 0.9846, 0.2027, 0.1715], ["O", 0.7774, 0.3924, 0.4072], ["O", 0.6283, 0.3664, 0.12], ["Al", 0.2302, 0.2254, 0.6688], ["O", 0.5673, 0.3401, 0.7466], ["O", 0.8835, 0.599, 0.3382], ["O", 0.351, 0.6354, 0.9583], ["N", 0.6429, 0.8363, 0.9189], ["N", 0.6445, 0.6185, 0.7695], ["O", 0.1791, 0.1937, 0.3109], ["Al", 0.8664, 0.1014, 0.9527], ["O", 0.209, 0.1711, 0.0428], ["N", 0.8771, 0.9533, 0.0076], ["O", 0.3667, 0.288, 0.7052], ["Al", 0.1386, 0.2262, 0.1718], ["Al", 0.1365, 0.0004, 0.5708], ["O", 0.3008, 0.8013, 0.7217], ["O", 0.6536, 0.6047, 0.0343], ["Al", 0.6509, 0.4748, 0.4799], ["O", 0.0894, 0.8776, 0.6458], ["O", 0.5516, 0.507, 0.3531], ["N", 0.8766, 0.7051, 0.6146], ["O", 0.6202, 0.073, 0.0297], ["Ca", 0.4071, 0.1555, 0.1343], ["Al", 0.9702, 0.9124, 0.4048], ["Al", 0.0087, 0.6775, 0.2784], ["O", 0.767, 0.2037, 0.5806], ["Al", 0.2148, 0.9859, 0.9942], ["Al", 0.9171, 0.314, 0.0815], ["Al", 0.7062, 0.6882, 0.6443], ["Al", 0.9977, 0.6293, 0.6938], ["O", 0.5519, 0.0151, 0.7894], ["O", 0.3819, 0.9926, 0.0009], ["N", 0.0306, 0.7535, 0.8156], ["Al", 0.1831, 0.2887, 0.938], ["Al", 0.4998, 0.2806, 0.6207], ["O", 0.98, 0.5306, 0.8022], ["N", 0.7376, 0.1383, 0.2345], ["Al", 0.3912, 0.6589, 0.2317], ["N", 0.8064, 0.2335, 0.0092], ["N", 0.9129, 0.4462, 0.1661], ["Ca", 0.7238, 0.6945, 0.204], ["Ca", 0.3476, 0.2456, 0.4026], ["O", 0.4184, 0.606, 0.5751], ["Al", 0.0647, 0.4791, 0.1141], ["Al", 0.843, 0.6904, 0.4582], ["O", 0.92, 0.1294, 0.8236], ["O", 0.6877, 0.8853, 0.164], ["Ca", 0.2403, 0.7169, 0.5408], ["Al", 0.4405, 0.3256, 0.8488], ["O", 0.1165, 0.9635, 0.426], ["O", 0.3953, 0.9011, 0.4691], ["Al", 0.3783, 0.496, 0.0082], ["Al", 0.7144, 0.9874, 0.2734], ["Ca", 0.2555, 0.9296, 0.2879], ["O", 0.299, 0.3875, 0.9313], ["N", 0.8718, 0.9513, 0.5308], ["O", 0.9099, 0.976, 0.2726], ["O", 0.396, 0.0606, 0.2993], ["O", 0.7516, 0.4303, 0.8806], ["N", 0.6351, 0.8372, 0.6245]]}, "run_times": ["r²SCAN and HSE06 on the channel in our DFT code, 2 runs (3 to 12 atoms): 8 to 30 s each on 16 vCPUs (AMD EPYC, Intel Xeon).", "melt and quench of the film with PET-MAD, 16 runs (148 atoms): 2,238 to 3,817 s each on 4 vCPUs (AMD EPYC).", "relaxation of the sheet on the film with PET-MAD and D3, 16 runs (184 atoms): 375 to 925 s each on 4 vCPUs (AMD EPYC).", "r²SCAN+rVV10 relaxation of the stack in our DFT code, 16 runs (184 atoms): 57 to 142 s each on 16 vCPUs (AMD EPYC, Intel Xeon).", "melt, quench and vibrations of the glass with PET-MAD, on its energy's gradient, 6 runs (125 atoms): 2,591 to 2,903 s each on 4 vCPUs (Intel Xeon).", "r²SCAN relaxation of the glass in our DFT code, 6 runs (125 atoms): 90 to 636 s each on 16 vCPUs (AMD EPYC, Intel Xeon).", "levels of the glass in our DFT code, once with HSE06 and twice with dielectric-dependent PBE0, 6 runs (125 atoms): 175 to 509 s each on 16 vCPUs (AMD EPYC, Intel Xeon)."]}